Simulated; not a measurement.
{"formula": "Eu2CoAl4Ge2", "space_group": "I4/mmm", "property": "Bader charges", "method": {"name": "r²SCAN, with Bader's analysis of the density", "program": "our DFT code", "known_error": "In our tests on over 100 crystals, our DFT code's and VASP's mean charges of an element differed by 0.01 e in the median, and by about 0.3 e at most, in perchlorates, where our DFT code's match a calculation with all the electrons."}, "notes": ["A Bader charge is not an oxidation state: in a salt it's usually smaller, and in an alloy it also counts how the atoms share the space.", "Our own script averages the atoms' charges, and gives any maximum of the density on a bond between two like atoms of a non-metal or metalloid to those atoms.", "Electrons between the atoms, as in an electride, count as an atom's unless the density has a maximum there.", "The remaining notes are on the crystal's structure and ground state.", "r²SCAN puts Eu's filled 4f levels too high, which narrows the gap of a compound of divalent Eu or closes it, and its volume can be 5% too small. It also binds trivalent Eu too weakly, by about 0.6 eV for each Eu atom beyond its usual error, in our test against measurement.", "r²SCAN can choose the wrong magnetic order in a metal."], "values": {"mean_charges_e": {"Eu": 1.19, "Co": -3.99, "Al": 1.45, "Ge": -2.09}, "mean_basin_volumes_Å3": {"Eu": 21.0, "Co": 31.1, "Al": 9.6, "Ge": 31.9}}, "structure": {"cell": {"a": 4.163, "c": 20.206}, "sites": [["Eu", "4e", 0, 0, 0.1847], ["Co", "2a", 0, 0, 0], ["Al", "8g", 0, 0.5, 0.0638], ["Ge", "4e", 0, 0, 0.3482]], "relaxed_in": "r²SCAN", "starting_structure": "a calculated one, made by putting other elements into a structure from the Materials Project or the Crystallography Open Database and relaxing it with the learned potential PET-OMat"}, "ground_state": {"method": "r²SCAN", "program": "our DFT code", "energy_above_hull_meV_per_atom": 0, "magnetic_order": "antiferromagnetic"}, "run_times": {"this_property": ["Our DFT code, r²SCAN single point with Bader charges (18 atoms, 288 k-points, spin-polarised): 41 s on 16 vCPUs (Intel Xeon)."]}}